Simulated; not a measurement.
{"formula": "AgSc(CO3)2", "space_group": "C2/c", "property": "spin–orbit splittings at the band edges", "method": {"name": "r²SCAN with spin–orbit coupling", "program": "dft", "known_error": "In our tests on 11 semiconductors with no atom heavier than tellurium, r²SCAN's split-off energies were typically 5% under the measured ones (in Carrier and Wei, arXiv:cond-mat/0403409), while its gaps are usually too narrow, and its spin splittings have had only one test against measurement (Sakano et al., arXiv:1205.3005)."}, "notes": ["The bands, and so the gap, were made self-consistent with spin–orbit coupling, with no atom moved.", "The crystal has an inversion, which with time reversal keeps every level twofold, so no band's spins are split.", "Coordinates of k are in the reciprocal axes of the conventional cell.", "The remaining notes are on the crystal's structure and ground state.", "r²SCAN puts Cu's and Ag's filled d levels too high, so such a compound's gap is typically 0.8 to 1.5 eV too narrow, and can close."], "caution": "The crystal's structure or ground state is in some doubt; see the notes after the results.", "structure": {"cell": {"a": 9.02, "b": 8.055, "c": 6.825, "beta": 117.05}, "sites": [["Ag", "4e", 0, 0.0725, 0.25], ["Sc", "4e", 0, 0.5793, 0.25], ["C", "8f", 0.2346, 0.357, 0.2672], ["O", "8f", 0.0846, 0.3755, 0.1069], ["O", "8f", 0.1589, 0.2325, 0.7514], ["O", "8f", 0.2388, 0.0584, 0.5602]], "relaxed_in": "r²SCAN", "starting_structure": "a calculated one from the Alexandria database"}, "values": {"r²SCAN_gap_without_the_coupling_eV": 3.56, "r²SCAN_gap_with_the_coupling_eV": 3.54, "valence_top_at": "near k = (0.08, 0, 0.21)", "conduction_bottom_at": "zone-boundary point k = (0, 1, 0)", "valence_spin_splitting_meV": 0, "valence_spin_splitting_coefficient_α_eV_Å": 0, "conduction_spin_splitting_meV": 0, "conduction_spin_splitting_coefficient_α_eV_Å": 0}, "ground_state": {"method": "r²SCAN", "program": "dft", "energy_above_hull_meV_per_atom": 34, "magnetic_order": "none"}, "notes_on_the_results": {"notes": ["Without the coupling, neither edge is a threefold level that lies clear of the other bands, so no split-off energy is given.", "The remaining notes are on the crystal's structure and ground state.", "The crystal lies 34 meV per atom above another structure of this formula, one from our own calculations in space group R-3."]}, "run_times": {"this_property": ["r²SCAN+SOC single point with band energies (20 atoms, 45 k-points, with a search for the band edges over many further k-points): 13 s on 16 vCPUs (AMD EPYC)."]}}